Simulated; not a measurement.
{"material": "amorphous Al₀.₇Ti₀.₃O₁.₂N₀.₃ on GaN", "family": "amorphous insulators on GaN and silicon carbide", "design": {"channel": "GaN", "host": "Al", "guest": "Ti", "share": 0.3, "nitrogen": 0.2}, "what": "one cell of amorphous Al₀.₇Ti₀.₃O₁.₂N₀.₃", "formula": "Al35Ti15N15O60", "method": "Quenched from the melt with the learned potential PET-MAD, which also gave the vibrations, and relaxed with its cell in r²SCAN (our DFT code). The gap with vibrations is from one snapshot, so its difference from the gap at rest is noisy. A gap is at Γ. It passes over one filled level for every 20 anions, and up to as many empty ones that are spread over fewer than ten atoms. The optical permittivity is from r²SCAN in VASP.", "check_against_measurements": {"summary": "Barriers for holes were compared with 18 photoemission values from three groups, mostly of simple oxides on GaN. A change of insulator within one group's values was 0.63 eV off, against 1.03 eV for predicting no change, but among the metal oxides alone it was hardly better than predicting no change. Barriers for electrons failed the same check (1.6 eV off, no better than no change), and oxynitrides, the interface's own dipole and the other properties are unchecked.", "properties": {"barrier for holes": {"bar": "missed, with an error in a change of 0.63 eV, where 0.5 was allowed and predicting no change gives 1.03", "least_change_taken_as_resolved": "0.65 eV"}}, "failed": {"barrier for electrons": "an error in a change of 1.63 eV, against a bar of 0.50 and 1.60 for predicting no change"}}, "known_limit": "Against 12 measured cases on GaN and SiC, ten of this method's conduction edges were within about 0.8 eV, as often high as low. MgO's was about 3 eV too low, and that of an oxide of Al and Ti 1.5 eV too high. So a change in the barrier for electrons between insulators was no better than predicting none.", "caveats": ["By our own rule, a cell is partly crystallised if its cations' strongest Bragg peak is over half a perfect crystal's. Glassy ones have 0.15 to 0.4 of it, and some lie between.", "The hybrid's gaps of these glasses can miss those of real films by about 2 eV either way. Silica's is 9.9 eV against a measured 8.9 (Afanas'ev and Stesmans, 2000), and MgO's barriers on GaN are 2.3 eV for holes and 0.1 for electrons, against a measured 1.2 and 2.8 (Supardan and colleagues, 2019)."], "quench_ps": 14.4, "partly_crystallised": false, "density_g_cm3": 3.26, "optical_permittivity_zz": 3.846, "gap_ev": {"r2scan": 3.052, "hse06": 4.122, "dielectric_dependent_pbe0": 4.975, "dielectric_dependent_pbe0_with_vibrations": 4.873}, "cations": {"Al": {"anions_around": 4.343, "median_bond_angstrom": 1.813}, "Ti": {"anions_around": 5.267, "median_bond_angstrom": 1.95}}, "largest_force_left_ev_angstrom": 0.024, "structure_from_learned_potential": {"lattice_angstrom": [[11.329, 0.0, 0.0], [0.0, 11.329, 0.0], [0.0, 0.0, 11.329]], "sites_fractional": [["O", 0.5641, 0.5792, 0.6845], ["O", 0.5369, 0.6327, 0.2615], ["Ti", 0.9957, 0.1809, 0.2632], ["O", 0.1842, 0.4696, 0.2434], ["Al", 0.8268, 0.6147, 0.846], ["O", 0.4262, 0.4669, 0.1979], ["O", 0.6921, 0.8914, 0.0215], ["Al", 0.377, 0.2307, 0.3833], ["Al", 0.0226, 0.1602, 0.9736], ["O", 0.1054, 0.2055, 0.1294], ["O", 0.9295, 0.0734, 0.3991], ["O", 0.4577, 0.7778, 0.0934], ["Ti", 0.1641, 0.0143, 0.6556], ["Al", 0.2971, 0.9484, 0.4117], ["O", 0.5679, 0.5596, 0.0364], ["Al", 0.3891, 0.3601, 0.8818], ["O", 0.6015, 0.7376, 0.8823], ["Ti", 0.8875, 0.6982, 0.128], ["O", 0.6019, 0.7869, 0.4468], ["Al", 0.1327, 0.3593, 0.938], ["O", 0.8102, 0.9491, 0.813], ["O", 0.1441, 0.1745, 0.6314], ["O", 0.9791, 0.3071, 0.9547], ["Al", 0.0458, 0.9632, 0.3924], ["N", 0.0174, 0.403, 0.577], ["O", 0.9075, 0.8634, 0.1488], ["Al", 0.5081, 0.0568, 0.5577], ["O", 0.99, 0.8172, 0.3984], ["N", 0.6433, 0.0901, 0.4629], ["O", 0.0734, 0.4739, 0.0383], ["O", 0.167, 0.1959, 0.913], ["Al", 0.8341, 0.8132, 0.3835], ["Al", 0.7006, 0.3445, 0.8629], ["O", 0.08, 0.2756, 0.3596], ["O", 0.8422, 0.5391, 0.0936], ["O", 0.6883, 0.4481, 0.2449], ["Al", 0.6306, 0.0265, 0.3128], ["Al", 0.8073, 0.0533, 0.5015], ["O", 0.5027, 0.9611, 0.9027], ["N", 0.0654, 0.8984, 0.7271], ["Al", 0.546, 0.1092, 0.8663], ["O", 0.1479, 0.4272, 0.7895], ["Ti", 0.5577, 0.5728, 0.8412], ["Ti", 0.7859, 0.2116, 0.1002], ["N", 0.543, 0.3581, 0.818], ["O", 0.3313, 0.3234, 0.7308], ["Al", 0.8591, 0.3229, 0.6065], ["N", 0.7426, 0.3479, 0.0182], ["Ti", 0.1076, 0.4307, 0.4027], ["O", 0.5954, 0.3381, 0.5838], ["Al", 0.5501, 0.8376, 0.9876], ["O", 0.7999, 0.6783, 0.4821], ["Al", 0.287, 0.097, 0.9254], ["Al", 0.8419, 0.7649, 0.6119], ["O", 0.8392, 0.1489, 0.619], ["O", 0.783, 0.7284, 0.747], ["O", 0.5186, 0.3076, 0.3574], ["O", 0.7127, 0.5132, 0.8593], ["O", 0.2948, 0.8534, 0.2884], ["N", 0.0719, 0.9314, 0.9622], ["O", 0.8073, 0.3037, 0.757], ["Al", 0.4093, 0.8928, 0.792], ["Al", 0.8147, 0.1431, 0.7778], ["O", 0.3388, 0.7834, 0.8788], ["O", 0.3927, 0.5333, 0.8686], ["O", 0.4163, 0.1878, 0.9112], ["Al", 0.6324, 0.2548, 0.4545], ["Ti", 0.6509, 0.6656, 0.3659], ["O", 0.4253, 0.9388, 0.4961], ["N", 0.6908, 0.1118, 0.1849], ["O", 0.503, 0.9715, 0.2484], ["Ti", 0.082, 0.5769, 0.7448], ["Ti", 0.2294, 0.1167, 0.1972], ["O", 0.6924, 0.1563, 0.8818], ["Al", 0.6401, 0.4886, 0.5872], ["Al", 0.5407, 0.4582, 0.3058], ["Al", 0.9086, 0.5483, 0.5227], ["N", 0.0941, 0.0185, 0.2481], ["O", 0.1468, 0.672, 0.8686], ["O", 0.5276, 0.1099, 0.7076], ["O", 0.7857, 0.7055, 0.2647], ["Ti", 0.1017, 0.7427, 0.5257], ["O", 0.602, 0.5231, 0.4415], ["N", 0.2746, 0.9885, 0.7894], ["Al", 0.8235, 0.3952, 0.3169], ["Al", 0.9624, 0.9604, 0.8377], ["O", 0.781, 0.3059, 0.4402], ["Al", 0.1447, 0.5734, 0.1335], ["Ti", 0.167, 0.8536, 0.8536], ["O", 0.2845, 0.3743, 0.004], ["N", 0.9808, 0.6714, 0.6111], ["O", 0.2886, 0.6182, 0.0757], ["Ti", 0.1659, 0.3355, 0.6383], ["O", 0.752, 0.9261, 0.3032], ["N", 0.8924, 0.3052, 0.1999], ["N", 0.2451, 0.4138, 0.5026], ["O", 0.1467, 0.6196, 0.4284], ["N", 0.301, 0.0275, 0.0796], ["O", 0.497, 0.8466, 0.6802], ["O", 0.8208, 0.8984, 0.5327], ["O", 0.9564, 0.1139, 0.8368], ["Al", 0.2763, 0.5793, 0.5192], ["Al", 0.0235, 0.9588, 0.1137], ["Al", 0.4759, 0.7912, 0.5397], ["O", 0.3049, 0.0912, 0.3533], ["Al", 0.451, 0.6139, 0.1304], ["N", 0.1653, 0.929, 0.5049], ["O", 0.4226, 0.1884, 0.5289], ["O", 0.3152, 0.2629, 0.2409], ["O", 0.392, 0.6721, 0.4971], ["N", 0.9061, 0.0843, 0.0826], ["O", 0.7934, 0.4747, 0.5991], ["O", 0.0377, 0.6784, 0.1588], ["Al", 0.293, 0.6411, 0.9187], ["Al", 0.925, 0.4068, 0.0601], ["O", 0.9323, 0.4923, 0.3757], ["O", 0.951, 0.539, 0.8183], ["Al", 0.7461, 0.8218, 0.8756], ["Ti", 0.3836, 0.907, 0.1724], ["Al", 0.2975, 0.3909, 0.1622], ["Al", 0.6929, 0.4822, 0.0878], ["Ti", 0.7777, 0.9736, 0.1371], ["Ti", 0.4785, 0.2753, 0.6857], ["O", 0.2041, 0.6537, 0.6398], ["O", 0.8432, 0.7237, 0.9599]]}, "structure_after_r2scan": {"lattice_angstrom": [[11.486, -0.112, -0.132], [-0.112, 11.271, 0.05], [-0.132, 0.05, 11.146]], "sites_fractional": [["O", 0.5676, 0.5824, 0.6789], ["O", 0.5393, 0.6619, 0.2541], ["Ti", 0.9956, 0.1831, 0.262], ["O", 0.1919, 0.4763, 0.25], ["Al", 0.8289, 0.6167, 0.851], ["O", 0.4325, 0.4717, 0.2068], ["O", 0.6951, 0.891, 0.021], ["Al", 0.3886, 0.2093, 0.3778], ["Al", 0.0216, 0.1639, 0.9727], ["O", 0.1032, 0.2106, 0.1273], ["O", 0.9307, 0.0709, 0.3987], ["O", 0.4512, 0.7789, 0.0792], ["Ti", 0.1648, 0.0177, 0.6507], ["Al", 0.2967, 0.9348, 0.4016], ["O", 0.5676, 0.5605, 0.0355], ["Al", 0.3891, 0.3641, 0.8835], ["O", 0.6001, 0.743, 0.8744], ["Ti", 0.8927, 0.6977, 0.1303], ["O", 0.6093, 0.778, 0.4621], ["Al", 0.1341, 0.3616, 0.9436], ["O", 0.8097, 0.9529, 0.8095], ["O", 0.1381, 0.1741, 0.6262], ["O", 0.9781, 0.3104, 0.9527], ["Al", 0.0462, 0.9632, 0.3916], ["N", 0.0095, 0.4019, 0.5842], ["O", 0.9098, 0.8642, 0.1585], ["Al", 0.5101, 0.0365, 0.5705], ["O", 0.9901, 0.8165, 0.3997], ["N", 0.6443, 0.0778, 0.4694], ["O", 0.0769, 0.4732, 0.0449], ["O", 0.1649, 0.2007, 0.9109], ["Al", 0.837, 0.8081, 0.3816], ["Al", 0.699, 0.351, 0.8617], ["O", 0.0786, 0.2799, 0.361], ["O", 0.8454, 0.539, 0.0912], ["O", 0.6899, 0.4495, 0.2449], ["Al", 0.6291, 0.0192, 0.3134], ["Al", 0.8096, 0.0478, 0.5026], ["O", 0.4988, 0.965, 0.9096], ["N", 0.0642, 0.9009, 0.722], ["Al", 0.547, 0.1137, 0.8778], ["O", 0.1492, 0.4321, 0.7941], ["Ti", 0.5563, 0.5691, 0.8372], ["Ti", 0.7846, 0.207, 0.0899], ["N", 0.5415, 0.367, 0.818], ["O", 0.3303, 0.3206, 0.732], ["Al", 0.8544, 0.3192, 0.6092], ["N", 0.738, 0.349, 0.0195], ["Ti", 0.1054, 0.4364, 0.4039], ["O", 0.5904, 0.335, 0.5821], ["Al", 0.5541, 0.8386, 0.9856], ["O", 0.8025, 0.6735, 0.4796], ["Al", 0.2852, 0.1055, 0.9211], ["Al", 0.8427, 0.7597, 0.6114], ["O", 0.8371, 0.1465, 0.621], ["O", 0.7845, 0.7283, 0.748], ["O", 0.5274, 0.2865, 0.3522], ["O", 0.7129, 0.5173, 0.8621], ["O", 0.2942, 0.8439, 0.2743], ["N", 0.0695, 0.9265, 0.9606], ["O", 0.7983, 0.2989, 0.7586], ["Al", 0.4074, 0.9041, 0.791], ["Al", 0.8096, 0.1366, 0.7829], ["O", 0.3352, 0.7852, 0.8609], ["O", 0.3915, 0.5367, 0.8637], ["O", 0.4182, 0.1927, 0.9149], ["Al", 0.6354, 0.2417, 0.4625], ["Ti", 0.6488, 0.665, 0.3634], ["O", 0.4306, 0.9316, 0.4742], ["N", 0.6979, 0.1087, 0.1868], ["O", 0.5056, 0.9703, 0.2344], ["Ti", 0.0764, 0.5785, 0.7487], ["Ti", 0.2264, 0.1182, 0.1931], ["O", 0.6955, 0.1496, 0.8967], ["Al", 0.6376, 0.4865, 0.5837], ["Al", 0.5477, 0.4367, 0.3058], ["Al", 0.9056, 0.5454, 0.5241], ["N", 0.0949, 0.0206, 0.2472], ["O", 0.1452, 0.675, 0.874], ["O", 0.532, 0.1169, 0.7166], ["O", 0.7885, 0.7009, 0.2615], ["Ti", 0.0996, 0.7456, 0.5305], ["O", 0.5919, 0.5196, 0.4354], ["N", 0.2738, 0.9961, 0.7865], ["Al", 0.8239, 0.3904, 0.3162], ["Al", 0.9629, 0.9615, 0.8327], ["O", 0.7786, 0.3016, 0.442], ["Al", 0.1496, 0.5788, 0.1354], ["Ti", 0.1651, 0.8553, 0.8518], ["O", 0.2876, 0.3757, 0.0087], ["N", 0.979, 0.6684, 0.6156], ["O", 0.2921, 0.6165, 0.0736], ["Ti", 0.1555, 0.339, 0.643], ["O", 0.7475, 0.9185, 0.3052], ["N", 0.8919, 0.3039, 0.198], ["N", 0.234, 0.4233, 0.5157], ["O", 0.1445, 0.6258, 0.4323], ["N", 0.2944, 0.0305, 0.0742], ["O", 0.4986, 0.8875, 0.6696], ["O", 0.8269, 0.8942, 0.5333], ["O", 0.9556, 0.1153, 0.8353], ["Al", 0.2711, 0.5861, 0.5288], ["Al", 0.0226, 0.958, 0.1123], ["Al", 0.4798, 0.7942, 0.538], ["O", 0.3104, 0.0778, 0.3406], ["Al", 0.4537, 0.6176, 0.1286], ["N", 0.1706, 0.9263, 0.5014], ["O", 0.4248, 0.1731, 0.5302], ["O", 0.3141, 0.2655, 0.2483], ["O", 0.3884, 0.6768, 0.5103], ["N", 0.9073, 0.0822, 0.0809], ["O", 0.7887, 0.4717, 0.5981], ["O", 0.0434, 0.6813, 0.1588], ["Al", 0.2939, 0.6436, 0.9133], ["Al", 0.9278, 0.4084, 0.0603], ["O", 0.9324, 0.4901, 0.376], ["O", 0.9506, 0.5401, 0.8289], ["Al", 0.7456, 0.8237, 0.8734], ["Ti", 0.3813, 0.9073, 0.1613], ["Al", 0.3006, 0.397, 0.1698], ["Al", 0.6946, 0.4857, 0.0848], ["Ti", 0.781, 0.9702, 0.1417], ["Ti", 0.473, 0.2727, 0.6853], ["O", 0.1998, 0.6608, 0.6477], ["O", 0.8438, 0.7291, 0.9626]]}, "run_times": ["r²SCAN and HSE06 on the channel's crystal in our DFT code (4 atoms): 11 s on 16 vCPUs (Intel Xeon).", "melt, quench and vibrations of the glass with PET-MAD, 6 runs (125 atoms): 2,879 to 2,995 s each on 4 vCPUs (AMD EPYC).", "r²SCAN relaxation of the glass in our DFT code, 6 runs (125 atoms): 216 to 622 s each on 16 vCPUs (Intel Xeon).", "levels of the glass in our DFT code, once with HSE06 and twice with dielectric-dependent PBE0, 6 runs (125 atoms): 297 to 568 s each on 16 vCPUs (Intel Xeon).", "melt and quench of the insulator on the channel with PET-MAD, 10 runs (301 atoms): 1,548 to 1,839 s each on 16 vCPUs (AMD EPYC).", "r²SCAN relaxation of the stack in our DFT code, 10 runs (391 atoms): 313 to 808 s each on 16 vCPUs (Intel Xeon)."]}